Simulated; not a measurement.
{"formula": "YNiSb", "space_group": "F-43m", "property": "relaxed structure and ground state", "method": {"name": "r²SCAN+D3", "program": "dft", "in_general": "The crystal is relaxed with density functional theory in a plane-wave PAW code, using r²SCAN+D3, with spin. That is r²SCAN, a meta-GGA functional, with the D3(BJ) correction for dispersion forces. DFT starts from a learned potential's guess (PET-MAD or PET-OMat) where that lies near the starting structure, and from the starting structure too where the guess goes far. A few collinear magnetic orders are tried wherever a moment survives, and the relaxation keeps the starting symmetry unless such an order lowers it. All this is at 0 K, for perfectly ordered crystals, without zero-point energy, spin–orbit coupling or a Hubbard U. D3 adds an attraction between pairs of atoms, whose strength goes by their elements and their numbers of neighbours. It is used with Becke–Johnson damping and without its three-body term. D4 has one, but its pair terms differ too, since they depend on charges and have other fitted numbers. In the binding between layers, chains or molecules, that difference outweighed the triples in about half of 38 crystals that we compared. For some elements the pairs' strength can change abruptly with the number of neighbours, which put steps of up to 75 meV per atom in the energies of their measured crystals as we scaled the cells. Such steps turned up with Cr, Mn, Fe, Co, Ni, Ge, Mo, Tc, Ru, Pd, In, Sn, W, Re, Tl and Pb, though seldom with some of them."}, "notes": ["The dispersion term of r²SCAN+D3 can change abruptly with an atom's number of neighbours. As we scaled measured crystals' cells, this put steps of up to 15 meV per atom in the energies of some with Ni. We didn't check this crystal or its elements' references for such a step. One could make its cell and energy wrong."], "structure": {"cell": {"a": 6.295}, "sites": [["Y", "4a", 0, 0, 0], ["Ni", "4c", 0.25, 0.25, 0.25], ["Sb", "4b", 0.5, 0.5, 0.5]], "relaxed_in": "r²SCAN+D3", "starting_structure": "a measured one from the Crystallography Open Database", "before_relaxation": {"space_group": "F-43m", "cell": {"a": 6.312}, "sites": [["Y", "4a", 0, 0, 0], ["Ni", "4c", 0.25, 0.25, 0.25], ["Sb", "4b", 0.5, 0.5, 0.5]]}}, "values": {"volume_Å3_per_atom": 20.79, "density_g_per_cm3": 7.17, "formation_energy_eV_per_atom": -1.011, "band_gap_eV": 0.41, "least_direct_gap_eV": 1.32, "magnetic_order": "none"}, "measured": ["Measured at an unlisted temperature: a = 6.312 Å (Proc. Rare Earth Res. Conf., 11th 2, 642, 1974; COD 1523479). The relaxed volume is 0.8% smaller."], "notes_on_the_results": {"notes": ["Relaxed YNiSb: space group F-43m, 3 atoms in the primitive cell, 20.79 Å³ per atom, 7.17 g/cm³", "Neighbours: Y has 4 Ni at 2.73 Å and 6 Sb at 3.15 Å. Ni has 4 Sb at 2.73 Å and 4 Y at 2.73 Å. Sb has 4 Ni at 2.73 Å and 6 Y at 3.15 Å.", "Formation energy: −1.011 eV per atom, from hcp Y (space group P6_3/mmc, ferromagnetic in r²SCAN+D3, unlike the real metal; the moments lower it by about 40 meV per atom), ferromagnetic fcc Ni (space group Fm-3m) and rhombohedral Sb (space group R-3m).", "Magnetism: no moments survive from a start with parallel spins.", "Band gap (r²SCAN+D3): 0.41 eV, indirect, from Γ to X. The least direct gap is 1.32 eV, at a point near k = (0.17, 0.06, 0). Here k is in the reciprocal axes of the conventional cell."]}, "run_times": {"this_calculation": ["r²SCAN+D3 single point, 3 runs (3 atoms): from 3 s (864 k-points) to 8 s (5×5×5 k-mesh, spin-polarised) on 4 vCPUs, summing to 16 s.", "r²SCAN+D3 relaxation (3 atoms, 7×7×7 k-mesh, 5 steps): 7 s on 4 vCPUs (AMD EPYC).", "r²SCAN+D3 single point with band energies, 3 runs (3 atoms, 7×7×7 k-mesh): from 3 s (bands at 15 k-points) to 6 s (bands at 73 k-points) on 4 vCPUs, summing to 13 s.", "s-dftd3, D3 dispersion energies at several volumes (3 atoms): 1 s on 4 vCPUs (AMD EPYC).", "Together these used 2.5 vCPU-minutes."]}}